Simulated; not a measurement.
{"formula": "NbMoTe4", "space_group": "Pm", "property": "magnetic moments under pressure", "method": {"name": "r²SCAN+rVV10, from cells of slightly less and more volume with the shape and atoms relaxed, at 0 K", "program": "dft", "known_error": "In our tests of r²SCAN on three strongly magnetic metals, the net moment's fall with pressure was within 12% of the measured one in two of them, but three times too small in YFe₂, and in 29 crystals whose d ln m/d ln V was 1 or more, another meta-GGA found no magnetic order in half, and typically differed by a factor of two in the rest."}, "notes": ["Its molecules, chains or layers are only weakly bound to one another, so the modulus, and any slope per GPa, is rough.", "The values leave out spin–orbit coupling."], "caution": "The crystal's structure or ground state is in some doubt; see the notes after the results.", "values": {"log_moment_slope_with_log_volume": 5.63, "hydrostatic_bulk_modulus_GPa": 34.4}, "structure": {"cell": {"a": 6.291, "b": 3.639, "c": 7.187, "beta": 107.16}, "sites": [["Nb", "1a", 0, 0, 0], ["Mo", "1b", 0.4748, 0.5, -0.001], ["Te", "1a", 0.5656, 0, 0.7465], ["Te", "1a", 0.7352, 0, 0.2517], ["Te", "1b", 0.0655, 0.5, 0.7292], ["Te", "1b", 0.2481, 0.5, 0.2685]], "relaxed_in": "r²SCAN+rVV10", "starting_structure": "a guess, made by putting other elements into another crystal's structure, and relaxing or resizing it with learned potentials"}, "ground_state": {"method": "r²SCAN+rVV10", "program": "dft", "energy_above_hull_meV_per_atom": 10, "magnetic_order": "antiferromagnetic"}, "notes_on_the_results": {"notes": ["With 2% less and more volume (steps of 0.02 in ln V), and the shape and atoms relaxed, in the same magnetic order, the pressure changes by +0.78 and −0.59 GPa, which is a bulk modulus of 34.4 GPa. Each 1% of volume changes a by 0.16%, b by 0.17% and c by 0.63%, and the angles too.", "The integral of the spin density's size, which is 0.13 μB per atom, changes by −10.32% when squeezed and by +12.18% when stretched, so d ln m/d ln V is 5.63.", "The remaining notes are on the crystal's structure and ground state.", "DFT often gives a metal weak moments that the real one lacks, so this one's may not be real.", "The ground state's bands, in r²SCAN+rVV10, touch or overlap only slightly, and that functional can close a real gap.", "Spin–orbit coupling takes the ground state's density of states at the Fermi level from 0.16 to 0.22 per eV per atom."]}, "run_times": {"this_property": ["r²SCAN+rVV10 relaxation in a fixed cell, 9 runs (12 atoms, 288 k-points, spin-polarised): from 42 s (1 step) to 3.0 min (5 steps) on 16 vCPUs (AMD EPYC), summing to 18 min."]}}